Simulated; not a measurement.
{"formula": "Ti3NiAl2N", "space_group": "Fd-3m", "property": "relaxed structure and formation energy", "method": {"name": "r²SCAN", "program": "dft", "known_error": "On alloys and other crystals with few anions or none in our tests, it missed measured formation enthalpies by 0.05 eV per atom and volumes by 1.5% on average. Its competing phases and elements may have used one too. Put on one zero, their energies agreed within 0.13 meV per atom in nine of ten, but about one magnetic run in fifty ended in another state."}, "notes": ["A learned potential took the relaxation's first steps, and DFT finished it. No distortion of lower symmetry was looked for, except any that an order of spins or orbitals brings, so the crystal may be unstable against one.", "The hull is built from a list of measured and predicted phases of these elements, in the same method. Most of those were relaxed by a learned potential and then loosely by DFT, which in a few left the potential's cell as it was.", "In our tests the cohesive energies of 22 transition metals missed by 0.4 eV per atom on average, and a compound carries its elements' errors in proportion.", "The states at the Fermi level are averaged over about 0.1 eV.", "Our list of phases has no other structure of this formula, so none was compared."], "values": {"formation_energy_eV_per_atom": -1.04, "energy_above_hull_meV_per_atom": 0, "cohesive_energy_eV_per_atom": 5.42, "band_gap_eV": 0.0, "states_at_fermi_level_per_eV_per_atom": 0.3, "unenhanced_sommerfeld_coefficient_mJ_per_K2_per_mol_of_atoms": 0.72, "density_g_per_cm3": 4.95, "volume_Å3_per_atom": 12.95, "magnetic_order": "none", "dimensions_of_bonding": 3, "is_polar": false, "nearest_neighbours_Å": {"Ti–N": 2.11, "Ni–Al": 2.44}, "neighbours": {"Ti": "2 N at 2.11 Å (142° apart), 4 Al (2 at 2.69 and 2 at 2.94 Å), 2 Ni at 2.93 Å and 8 Ti (4 at 2.97 and 4 at 3.01 Å)", "Ni": "6 Al at 2.44 Å and 6 Ti at 2.93 Å [icosahedron]", "Al": "3 Ni at 2.44 Å, 3 Al at 2.64 Å and 6 Ti (3 at 2.69 and 3 at 2.94 Å)", "N": "6 Ti at 2.11 Å [NTi₆ octahedron]"}, "lowest_mixture_of_other_formulas": [{"formula": "Ti2AlN", "space_group": "P6_3/mmc", "share_of_atoms": 0.49, "formation_energy_eV_per_atom": -1.288, "structure_is_from": "the Materials Project"}, {"formula": "Ti4Ni3Al5", "space_group": "Amm2", "share_of_atoms": 0.245, "formation_energy_eV_per_atom": -0.569, "structure_is_from": "our own calculations"}, {"formula": "Ni2TiAl", "space_group": "Fm-3m", "share_of_atoms": 0.163, "formation_energy_eV_per_atom": -0.636, "structure_is_from": "the Materials Project"}, {"formula": "Ti3AlN", "space_group": "Cmcm", "share_of_atoms": 0.102, "formation_energy_eV_per_atom": -1.087, "structure_is_by_analogy": true}], "energy_above_that_mixture_meV_per_atom": -54}, "measured": ["Measured at an unlisted temperature: a = 11.369 Å (Huneau et al., Journal of Solid State Chemistry 155, 71, 2000; COD 1526406). The relaxed volume is 1.3% smaller. In the measured cell, the relaxed fractional coordinates put every atom within 0.01 Å of its measured place.", "Measured: volume 13.12 Å³/atom (diffraction)."], "structure": {"origin_choice": 2, "cell": {"a": 11.318}, "sites": [["Ti", "48f", 0.4397, 0.125, 0.125], ["Ni", "16c", 0, 0, 0], ["Al", "32e", 0.2074, 0.2074, 0.2074], ["N", "16d", 0.5, 0.5, 0.5]], "relaxed_in": "r²SCAN", "before_relaxation": {"source": "a measured one from the Crystallography Open Database", "space_group": "Fd-3m", "origin_choice": 2, "cell": {"a": 11.369}, "sites": [["Ti", "48f", 0.439, 0.125, 0.125], ["Ni", "16c", 0, 0, 0], ["Al", "32e", 0.2079, 0.2079, 0.2079], ["N", "16d", 0.5, 0.5, 0.5]]}}, "notes_on_the_results": {"notes": ["The formation energy is relative to ω-Ti (lower in r²SCAN than its usual form), ferromagnetic fcc Ni, fcc Al and N₂ molecules.", "The relaxed crystal is itself among the listed phases, one from the Materials Project, and the Materials Project or the COD lists a sample in its space group.", "No lower state came from starting with parallel spins."]}, "run_times": {"relaxation_and_ground_state": ["r²SCAN single point, 3 runs (28 atoms): from 10 s (5×5×5 k-mesh, light settings) to 27 s (3×3×3 k-mesh, spin-polarised) on 4 vCPUs (AMD EPYC), summing to 53 s.", "r²SCAN single point, 2 runs (28 atoms, 5×5×5 k-mesh, spin-polarised, light settings): 6 to 8 s each on 16 vCPUs (AMD EPYC).", "r²SCAN relaxation (28 atoms, 5×5×5 k-mesh, 5 steps): 7 s on 16 vCPUs (AMD EPYC).", "r²SCAN single point with band energies (28 atoms, 5×5×5 k-mesh, bands at 29 k-points): 8 s on 16 vCPUs (AMD EPYC).", "Together these used 11 vCPU-minutes."]}}